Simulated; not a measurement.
{"formula": "C18H18INOS", "space_group": "P-1", "property": "electric field gradients and quadrupole couplings", "method": {"name": "r²SCAN+rVV10", "program": "dft", "known_error": "In our tests on 74 crystals, 83 quadrupole couplings of various elements lay typically 10% from the measured ones, and within 25% four times in five, though small ones can be far off."}, "notes": ["The gradients are for atoms at rest. Vzz is the tensor's principal value of largest size. A coupling is the size of eQVzz/h, for the isotope's tabulated quadrupole moment Q (Stone, IAEA, INDC(NDS)-0833, 2021). A site's number counts its element's sites in the structure's order.", "Spin–orbit coupling is left out, which can move the gradients at and beside I. In our tests it moved some heavy elements' by next to nothing, and Bi's in Bi₂Se₃ by over half.", "Our tests had no ²H, and no ¹⁴N in a molecule. Where water or a CH₃, NH₃ or NH₄ group turns, a measured coupling is an average, and can be far smaller.", "The remaining notes are on the crystal's structure and ground state.", "With spin–orbit coupling a gap in r²SCAN+rVV10 is usually too narrow, so it needn't be nearer the real one than the gap without."], "caution": "Some of these results are doubtful; see the notes after them.", "structure": {"cell": {"a": 7.415, "b": 10.153, "c": 11.273, "alpha": 98.05, "beta": 98.4, "gamma": 90.6}, "sites": [["C", "2i", 0.013, 0.3913, 0.3105], ["C", "2i", 0.023, 0.8486, 0.7045], ["C", "2i", 0.0552, 0.7314, 0.7542], ["C", "2i", 0.0769, 0.1611, 0.4106], ["C", "2i", 0.116, 0.3999, 0.4246], ["C", "2i", 0.1137, 0.8638, 0.0552], ["C", "2i", 0.1462, 0.2834, 0.4748], ["C", "2i", 0.165, 0.5903, 0.8889], ["C", "2i", 0.23, 0.8312, 0.9553], ["C", "2i", 0.2591, 0.5548, 0.9974], ["C", "2i", 0.2678, 0.4282, 0.0245], ["C", "2i", 0.3599, 0.3925, 0.1358], ["C", "2i", 0.3722, 0.2578, 0.1518], ["C", "2i", 0.3838, 0.8428, 0.5143], ["C", "2i", 0.4379, 0.4888, 0.2328], ["C", "2i", 0.4578, 0.2189, 0.2584], ["C", "2i", 0.4667, 0.6832, 0.6468], ["C", "2i", 0.4775, 0.5482, 0.661], ["H", "2i", -0.0254, 0.8865, 0.0194], ["H", "2i", 0.0779, 0.9442, 0.7517], ["H", "2i", 0.102, 0.0716, 0.452], ["H", "2i", 0.1072, 0.7819, 0.1079], ["H", "2i", 0.1699, 0.4955, 0.472], ["H", "2i", 0.1751, 0.9499, 0.1175], ["H", "2i", 0.2244, 0.2857, 0.5644], ["H", "2i", 0.2033, 0.3466, 0.9584], ["H", "2i", 0.243, 0.9147, 0.9056], ["H", "2i", 0.317, 0.1824, 0.0768], ["H", "2i", 0.3303, 0.6355, 0.0607], ["H", "2i", 0.3149, 0.9069, 0.5786], ["H", "2i", 0.3132, 0.8396, 0.4223], ["H", "2i", 0.3679, 0.8081, 0.9933], ["H", "2i", 0.4231, 0.4733, 0.586], ["H", "2i", 0.4327, 0.5941, 0.2256], ["H", "2i", 0.4678, 0.114, 0.2664], ["H", "2i", 0.476, 0.1206, 0.4812], ["O", "2i", 0.3827, 0.7079, 0.5385], ["N", "2i", 0.1532, 0.7171, 0.8661], ["S", "2i", 0.0528, 0.4794, 0.7702], ["I", "2i", 0.363, 0.1546, 0.7834]], "relaxed_in": "r²SCAN+rVV10", "starting_structure": "a measured one from the Crystallography Open Database"}, "values": {"sites": {"C1": {"Vzz_1e21_V_per_m2": -2.4, "asymmetry": 0.26}, "C2": {"Vzz_1e21_V_per_m2": 2.48, "asymmetry": 0.48}, "C3": {"Vzz_1e21_V_per_m2": -2.62, "asymmetry": 0.19}, "C4": {"Vzz_1e21_V_per_m2": 2.95, "asymmetry": 0.07}, "C5": {"Vzz_1e21_V_per_m2": 2.58, "asymmetry": 0.38}, "C6": {"Vzz_1e21_V_per_m2": 0.92, "asymmetry": 0.04}, "C7": {"Vzz_1e21_V_per_m2": 3.04, "asymmetry": 0.13}, "C8": {"Vzz_1e21_V_per_m2": -2.38, "asymmetry": 0.25}, "C9": {"Vzz_1e21_V_per_m2": 4.22, "asymmetry": 0.29}, "C10": {"Vzz_1e21_V_per_m2": -1.6, "asymmetry": 0.72}, "C11": {"Vzz_1e21_V_per_m2": 4.14, "asymmetry": 0.11}, "C12": {"Vzz_1e21_V_per_m2": 2.08, "asymmetry": 0.33}, "C13": {"Vzz_1e21_V_per_m2": 3.31, "asymmetry": 0.12}, "C14": {"Vzz_1e21_V_per_m2": 4.86, "asymmetry": 0.07}, "C15": {"Vzz_1e21_V_per_m2": 3.41, "asymmetry": 0.13}, "C16": {"Vzz_1e21_V_per_m2": 2.18, "asymmetry": 0.36}, "C17": {"Vzz_1e21_V_per_m2": -3.76, "asymmetry": 0.15}, "C18": {"Vzz_1e21_V_per_m2": 2.3, "asymmetry": 0.4}, "H1": {"Vzz_1e21_V_per_m2": 2.83, "asymmetry": 0.02, "isotope": "2H", "quadrupole_coupling_size_MHz": 0.196, "highest_NQR_line_MHz": 0.148}, "H2": {"Vzz_1e21_V_per_m2": 2.75, "asymmetry": 0.09, "isotope": "2H", "quadrupole_coupling_size_MHz": 0.19, "highest_NQR_line_MHz": 0.147}, "H3": {"Vzz_1e21_V_per_m2": 2.88, "asymmetry": 0.05, "isotope": "2H", "quadrupole_coupling_size_MHz": 0.199, "highest_NQR_line_MHz": 0.152}, "H4": {"Vzz_1e21_V_per_m2": 2.8, "asymmetry": 0.03, "isotope": "2H", "quadrupole_coupling_size_MHz": 0.193, "highest_NQR_line_MHz": 0.146}, "H5": {"Vzz_1e21_V_per_m2": 2.83, "asymmetry": 0.07, "isotope": "2H", "quadrupole_coupling_size_MHz": 0.195, "highest_NQR_line_MHz": 0.15}, "H6": {"Vzz_1e21_V_per_m2": 2.8, "asymmetry": 0.03, "isotope": "2H", "quadrupole_coupling_size_MHz": 0.194, "highest_NQR_line_MHz": 0.147}, "H7": {"Vzz_1e21_V_per_m2": 2.73, "asymmetry": 0.06, "isotope": "2H", "quadrupole_coupling_size_MHz": 0.189, "highest_NQR_line_MHz": 0.145}, "H8": {"Vzz_1e21_V_per_m2": 2.7, "asymmetry": 0.09, "isotope": "2H", "quadrupole_coupling_size_MHz": 0.187, "highest_NQR_line_MHz": 0.144}, "H9": {"Vzz_1e21_V_per_m2": 2.61, "asymmetry": 0.09, "isotope": "2H", "quadrupole_coupling_size_MHz": 0.181, "highest_NQR_line_MHz": 0.14}, "H10": {"Vzz_1e21_V_per_m2": 2.82, "asymmetry": 0.06, "isotope": "2H", "quadrupole_coupling_size_MHz": 0.195, "highest_NQR_line_MHz": 0.149}, "H11": {"Vzz_1e21_V_per_m2": 2.76, "asymmetry": 0.12, "isotope": "2H", "quadrupole_coupling_size_MHz": 0.19, "highest_NQR_line_MHz": 0.148}, "H12": {"Vzz_1e21_V_per_m2": 2.63, "asymmetry": 0.09, "isotope": "2H", "quadrupole_coupling_size_MHz": 0.182, "highest_NQR_line_MHz": 0.141}, "H13": {"Vzz_1e21_V_per_m2": 2.78, "asymmetry": 0.1, "isotope": "2H", "quadrupole_coupling_size_MHz": 0.192, "highest_NQR_line_MHz": 0.149}, "H14": {"Vzz_1e21_V_per_m2": 2.59, "asymmetry": 0.06, "isotope": "2H", "quadrupole_coupling_size_MHz": 0.179, "highest_NQR_line_MHz": 0.137}, "H15": {"Vzz_1e21_V_per_m2": 2.91, "asymmetry": 0.06, "isotope": "2H", "quadrupole_coupling_size_MHz": 0.201, "highest_NQR_line_MHz": 0.154}, "H16": {"Vzz_1e21_V_per_m2": 2.77, "asymmetry": 0.08, "isotope": "2H", "quadrupole_coupling_size_MHz": 0.191, "highest_NQR_line_MHz": 0.147}, "H17": {"Vzz_1e21_V_per_m2": 2.77, "asymmetry": 0.09, "isotope": "2H", "quadrupole_coupling_size_MHz": 0.191, "highest_NQR_line_MHz": 0.148}, "H18": {"Vzz_1e21_V_per_m2": 2.71, "asymmetry": 0.1, "isotope": "2H", "quadrupole_coupling_size_MHz": 0.187, "highest_NQR_line_MHz": 0.145}, "O": {"Vzz_1e21_V_per_m2": 16.6, "asymmetry": 0.58, "isotope": "17O", "quadrupole_coupling_size_MHz": 10.3, "highest_NQR_line_MHz": 2.92}, "N": {"Vzz_1e21_V_per_m2": -5.4, "asymmetry": 0.19, "isotope": "14N", "quadrupole_coupling_size_MHz": 2.67, "highest_NQR_line_MHz": 2.13}, "S": {"Vzz_1e21_V_per_m2": 18.0, "asymmetry": 0.8, "isotope": "33S", "quadrupole_coupling_size_MHz": 30.2, "highest_NQR_line_MHz": 16.6}, "I": {"Vzz_1e21_V_per_m2": 1.77, "asymmetry": 0.98, "isotope": "127I", "quadrupole_coupling_size_MHz": 29.5, "highest_NQR_line_MHz": 7.83}}}, "ground_state": {"method": "r²SCAN+rVV10", "program": "dft", "energy_above_hull_meV_per_atom": 177, "magnetic_order": "none"}, "notes_on_the_results": {"notes": ["By Löwdin's projections, I's p orbital along the axis of Vzz holds 1.89 electrons, and the two across it 1.92 each on average. These counts move charge from anions to cations, so they compare only between sites with like neighbours, and to about 0.03 electron. In our tests an imbalance of under 0.2 electron followed the gradient poorly.", "Where the asymmetry is near 1, Vzz's sign and axis say little.", "The remaining notes are on the crystal's structure and ground state.", "Its volume ends 6% smaller than in the measured structure from which it began. The calculation leaves out thermal and zero-point expansion.", "In our tests on crystals of molecules, so narrow a gap in r²SCAN+rVV10 was typically 25 to 40% narrower than HSE06's, which may itself be too narrow."]}, "run_times": {"this_property": ["r²SCAN+rVV10 single point with electric field gradients (80 atoms, 54 k-points): 33 s on 16 vCPUs (AMD EPYC).", "r²SCAN+rVV10 single point (80 atoms, 54 k-points): 87 s on 16 vCPUs (Intel Xeon).", "Together these used 32 vCPU-minutes."]}}